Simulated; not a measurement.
{"material": "amorphous Zn₀.₇La₀.₃O₀.₈₄N₀.₂₁ on 4H-SiC", "family": "amorphous insulators on GaN and silicon carbide", "design": {"channel": "4H-SiC", "host": "Zn", "guest": "La", "share": 0.3, "nitrogen": 0.2}, "what": "one periodic stack of amorphous Zn₀.₇La₀.₃O₀.₈₄N₀.₂₁ and 4H-SiC(0001), with two interfaces", "formula": "La17Zn40C120H24N15O55Si120", "method": "Quenched from the melt with the learned potential PET-MAD, and partly relaxed in r²SCAN with the channel's inner planes held. The barriers use this stack's line-up, HSE06 edges for the channel, and dielectric-dependent PBE0 edges for the vibrating glass. The channel is two mirrored halves, whose backs are capped with hydrogen and face each other across a gap.", "check_against_measurements": {"summary": "Barriers for holes were compared with 18 photoemission values from three groups, mostly of simple oxides on GaN. A change of insulator within one group's values was 0.63 eV off, against 1.03 eV for predicting no change, but among the metal oxides alone it was hardly better than predicting no change. Barriers for electrons failed the same check (1.6 eV off, no better than no change), and oxynitrides, the interface's own dipole and the other properties are unchecked.", "properties": {"barrier for holes": {"bar": "missed, with an error in a change of 0.63 eV, where 0.5 was allowed and predicting no change gives 1.03", "least_change_taken_as_resolved": "0.65 eV"}}, "failed": {"barrier for electrons": "an error in a change of 1.63 eV, against a bar of 0.50 and 1.60 for predicting no change"}}, "known_limit": "Against 12 measured cases on GaN and SiC, ten of this method's conduction edges were within about 0.8 eV, as often high as low. MgO's was about 3 eV too low, and that of an oxide of Al and Ti 1.5 eV too high. So a change in the barrier for electrons between insulators was no better than predicting none.", "caveats": ["By our own rule, a cell is partly crystallised if its cations' strongest Bragg peak is over half a perfect crystal's. Glassy ones have 0.15 to 0.4 of it, and some lie between.", "The hybrid's gaps of these glasses can miss those of real films by about 2 eV either way. Silica's is 9.9 eV against a measured 8.9 (Afanas'ev and Stesmans, 2000), and MgO's barriers on GaN are 2.3 eV for holes and 0.1 for electrons, against a measured 1.2 and 2.8 (Supardan and colleagues, 2019)."], "quench_ps": 14.4, "partly_crystallised": false, "strongest_bragg_peak_of_the_cations": 0.326, "barriers_ev": {"electrons": -1.341, "holes": 1.232}, "r2scan_gap_at_one_k_point_ev": 1.368, "largest_force_left_ev_angstrom": 0.27, "structure_from_learned_potential": {"lattice_angstrom": [[9.228, 5.328, 0.0], [-9.228, 5.328, 0.0], [0.0, 0.0, 47.376]], "sites_fractional": [["Si", 0.0007, 0.5004, 0.5785], ["Si", 0.1645, 0.831, 0.5798], ["Si", 0.0001, 0.9979, 0.5773], ["Si", 0.1684, 0.3354, 0.5779], ["Si", 0.334, 0.6669, 0.5781], ["Si", 0.3356, 0.1669, 0.5788], ["Si", 0.4971, 0.4982, 0.578], ["Si", 0.6672, 0.834, 0.5794], ["Si", 0.5004, 0.9981, 0.5791], ["Si", 0.6676, 0.3325, 0.5798], ["Si", 0.8287, 0.6629, 0.5782], ["Si", 0.8347, 0.1665, 0.5792], ["C", 0.1668, 0.6669, 0.5652], ["C", 0.3324, 0.9979, 0.5656], ["C", 0.1674, 0.1662, 0.5652], ["C", 0.333, 0.5004, 0.5644], ["C", 0.5014, 0.8331, 0.5652], ["C", 0.5018, 0.3328, 0.5653], ["C", 0.6653, 0.6663, 0.5653], ["C", 0.8342, 0.0001, 0.5652], ["C", 0.6676, 0.1664, 0.566], ["C", 0.8325, 0.4989, 0.5654], ["C", 0.9975, 0.83, 0.5654], ["C", 1.0, 0.3334, 0.5651], ["Si", 0.1668, 0.667, 0.5256], ["Si", 0.333, 0.9993, 0.5258], ["Si", 0.1668, 0.1666, 0.5254], ["Si", 0.3332, 0.5002, 0.5251], ["Si", 0.5003, 0.8334, 0.5255], ["Si", 0.5005, 0.333, 0.5256], ["Si", 0.6664, 0.6668, 0.5255], ["Si", 0.8332, 0.0001, 0.5255], ["Si", 0.6667, 0.1667, 0.5259], ["Si", 0.8329, 0.4996, 0.5255], ["Si", 0.9996, 0.8325, 0.5254], ["Si", 0.9998, 0.3333, 0.5255], ["C", 0.1667, 0.5, 0.5121], ["C", 0.3333, 0.8333, 0.5121], ["C", 0.1667, 1.0, 0.5121], ["C", 0.3333, 0.3333, 0.5121], ["C", 0.5, 0.6667, 0.5121], ["C", 0.5, 0.1667, 0.5121], ["C", 0.6667, 0.5, 0.5121], ["C", 0.8333, 0.8333, 0.5121], ["C", 0.6667, 1.0, 0.5121], ["C", 0.8333, 0.3333, 0.5121], ["C", 0.0, 0.6667, 0.5121], ["C", 0.0, 0.1667, 0.5121], ["Si", 0.1667, 0.5, 0.4721], ["Si", 0.3333, 0.8333, 0.4721], ["Si", 0.1667, 1.0, 0.4721], ["Si", 0.3333, 0.3333, 0.4721], ["Si", 0.5, 0.6667, 0.4721], ["Si", 0.5, 0.1667, 0.4721], ["Si", 0.6667, 0.5, 0.4721], ["Si", 0.8333, 0.8333, 0.4721], ["Si", 0.6667, 1.0, 0.4721], ["Si", 0.8333, 0.3333, 0.4721], ["Si", 0.0, 0.6667, 0.4721], ["Si", 0.0, 0.1667, 0.4721], ["C", 0.1667, 0.6667, 0.4588], ["C", 0.3333, 0.0, 0.4588], ["C", 0.1667, 0.1667, 0.4588], ["C", 0.3333, 0.5, 0.4588], ["C", 0.5, 0.8333, 0.4588], ["C", 0.5, 0.3333, 0.4588], ["C", 0.6667, 0.6667, 0.4588], ["C", 0.8333, 0.0, 0.4588], ["C", 0.6667, 0.1667, 0.4588], ["C", 0.8333, 0.5, 0.4588], ["C", 0.0, 0.8333, 0.4588], ["C", 0.0, 0.3333, 0.4588], ["Si", 0.1667, 0.6667, 0.419], ["Si", 0.3333, 0.0, 0.419], ["Si", 0.1667, 0.1667, 0.419], ["Si", 0.3333, 0.5, 0.419], ["Si", 0.5, 0.8333, 0.419], ["Si", 0.5, 0.3333, 0.419], ["Si", 0.6667, 0.6667, 0.419], ["Si", 0.8333, 0.0, 0.419], ["Si", 0.6667, 0.1667, 0.419], ["Si", 0.8333, 0.5, 0.419], ["Si", 0.0, 0.8333, 0.419], ["Si", 0.0, 0.3333, 0.419], ["C", 1.0, 0.5, 0.4058], ["C", 0.1667, 0.8333, 0.4058], ["C", 0.0, 0.0, 0.4058], ["C", 0.1667, 0.3333, 0.4058], ["C", 0.3333, 0.6667, 0.4058], ["C", 0.3333, 0.1667, 0.4058], ["C", 0.5, 0.5, 0.4058], ["C", 0.6667, 0.8333, 0.4058], ["C", 0.5, 1.0, 0.4058], ["C", 0.6667, 0.3333, 0.4058], ["C", 0.8333, 0.6667, 0.4058], ["C", 0.8333, 0.1667, 0.4058], ["Si", 1.0, 0.5, 0.3659], ["Si", 0.1667, 0.8333, 0.3659], ["Si", 0.0, 0.0, 0.3659], ["Si", 0.1667, 0.3333, 0.3659], ["Si", 0.3333, 0.6667, 0.3659], ["Si", 0.3333, 0.1667, 0.3659], ["Si", 0.5, 0.5, 0.3659], ["Si", 0.6667, 0.8333, 0.3659], ["Si", 0.5, 1.0, 0.3659], ["Si", 0.6667, 0.3333, 0.3659], ["Si", 0.8333, 0.6667, 0.3659], ["Si", 0.8333, 0.1667, 0.3659], ["C", 0.1667, 0.6667, 0.3525], ["C", 0.3333, 0.0, 0.3525], ["C", 0.1667, 0.1667, 0.3525], ["C", 0.3333, 0.5, 0.3525], ["C", 0.5, 0.8333, 0.3525], ["C", 0.5, 0.3333, 0.3525], ["C", 0.6667, 0.6667, 0.3525], ["C", 0.8333, 0.0, 0.3525], ["C", 0.6667, 0.1667, 0.3525], ["C", 0.8333, 0.5, 0.3525], ["C", 0.0, 0.8333, 0.3525], ["C", 0.0, 0.3333, 0.3525], ["H", 0.1667, 0.6667, 0.33], ["H", 0.3333, 0.0, 0.33], ["H", 0.1667, 0.1667, 0.33], ["H", 0.3333, 0.5, 0.33], ["H", 0.5, 0.8333, 0.33], ["H", 0.5, 0.3333, 0.33], ["H", 0.6667, 0.6667, 0.33], ["H", 0.8333, 0.0, 0.33], ["H", 0.6667, 0.1667, 0.33], ["H", 0.8333, 0.5, 0.33], ["H", 0.0, 0.8333, 0.33], ["H", 0.0, 0.3333, 0.33], ["Si", 0.0037, 0.501, 0.9986], ["Si", 0.1648, 0.8344, 0.9986], ["Si", 0.0019, 0.0036, 0.9998], ["Si", 0.1648, 0.3327, 0.002], ["Si", 0.3355, 0.6672, 0.0002], ["Si", 0.3343, 0.1717, 0.0011], ["Si", 0.5014, 0.5029, 0.0006], ["Si", 0.6663, 0.8342, 1.0], ["Si", 0.4974, 0.9993, 0.0002], ["Si", 0.6696, 0.3324, 0.9979], ["Si", 0.8328, 0.6668, 0.9993], ["Si", 0.8304, 0.1646, 0.0018], ["C", 0.1686, 0.6689, 0.0128], ["C", 0.3323, 0.0019, 0.0127], ["C", 0.1665, 0.1671, 0.0141], ["C", 0.333, 0.4999, 0.0137], ["C", 0.5007, 0.8347, 0.0133], ["C", 0.5036, 0.3359, 0.0129], ["C", 0.6666, 0.6688, 0.0134], ["C", 0.8337, 0.9992, 0.0135], ["C", 0.6641, 0.1655, 0.0133], ["C", 0.8346, 0.4995, 0.0124], ["C", 0.9998, 0.8357, 0.0128], ["C", 0.9981, 0.3325, 0.0137], ["Si", 0.1667, 0.6671, 0.0527], ["Si", 0.3329, 1.0, 0.0529], ["Si", 0.1664, 0.1663, 0.0536], ["Si", 0.3334, 0.5002, 0.0534], ["Si", 0.5002, 0.8336, 0.0532], ["Si", 0.5014, 0.334, 0.0529], ["Si", 0.6669, 0.6672, 0.0531], ["Si", 0.8334, 0.9993, 0.0533], ["Si", 0.666, 0.1669, 0.0531], ["Si", 0.8335, 0.4998, 0.0524], ["Si", 1.0, 0.8336, 0.0527], ["Si", 0.9995, 0.3337, 0.0534], ["C", 0.1667, 0.5, 0.0663], ["C", 0.3333, 0.8333, 0.0663], ["C", 0.1667, 1.0, 0.0663], ["C", 0.3333, 0.3333, 0.0663], ["C", 0.5, 0.6667, 0.0663], ["C", 0.5, 0.1667, 0.0663], ["C", 0.6667, 0.5, 0.0663], ["C", 0.8333, 0.8333, 0.0663], ["C", 0.6667, 1.0, 0.0663], ["C", 0.8333, 0.3333, 0.0663], ["C", 0.0, 0.6667, 0.0663], ["C", 0.0, 0.1667, 0.0663], ["Si", 0.1667, 0.5, 0.1063], ["Si", 0.3333, 0.8333, 0.1063], ["Si", 0.1667, 1.0, 0.1063], ["Si", 0.3333, 0.3333, 0.1063], ["Si", 0.5, 0.6667, 0.1063], ["Si", 0.5, 0.1667, 0.1063], ["Si", 0.6667, 0.5, 0.1063], ["Si", 0.8333, 0.8333, 0.1063], ["Si", 0.6667, 1.0, 0.1063], ["Si", 0.8333, 0.3333, 0.1063], ["Si", 0.0, 0.6667, 0.1063], ["Si", 0.0, 0.1667, 0.1063], ["C", 0.1667, 0.6667, 0.1196], ["C", 0.3333, 0.0, 0.1196], ["C", 0.1667, 0.1667, 0.1196], ["C", 0.3333, 0.5, 0.1196], ["C", 0.5, 0.8333, 0.1196], ["C", 0.5, 0.3333, 0.1196], ["C", 0.6667, 0.6667, 0.1196], ["C", 0.8333, 0.0, 0.1196], ["C", 0.6667, 0.1667, 0.1196], ["C", 0.8333, 0.5, 0.1196], ["C", 0.0, 0.8333, 0.1196], ["C", 0.0, 0.3333, 0.1196], ["Si", 0.1667, 0.6667, 0.1594], ["Si", 0.3333, 0.0, 0.1594], ["Si", 0.1667, 0.1667, 0.1594], ["Si", 0.3333, 0.5, 0.1594], ["Si", 0.5, 0.8333, 0.1594], ["Si", 0.5, 0.3333, 0.1594], ["Si", 0.6667, 0.6667, 0.1594], ["Si", 0.8333, 0.0, 0.1594], ["Si", 0.6667, 0.1667, 0.1594], ["Si", 0.8333, 0.5, 0.1594], ["Si", 0.0, 0.8333, 0.1594], ["Si", 0.0, 0.3333, 0.1594], ["C", 1.0, 0.5, 0.1726], ["C", 0.1667, 0.8333, 0.1726], ["C", 0.0, 0.0, 0.1726], ["C", 0.1667, 0.3333, 0.1726], ["C", 0.3333, 0.6667, 0.1726], ["C", 0.3333, 0.1667, 0.1726], ["C", 0.5, 0.5, 0.1726], ["C", 0.6667, 0.8333, 0.1726], ["C", 0.5, 1.0, 0.1726], ["C", 0.6667, 0.3333, 0.1726], ["C", 0.8333, 0.6667, 0.1726], ["C", 0.8333, 0.1667, 0.1726], ["Si", 1.0, 0.5, 0.2126], ["Si", 0.1667, 0.8333, 0.2126], ["Si", 0.0, 0.0, 0.2126], ["Si", 0.1667, 0.3333, 0.2126], ["Si", 0.3333, 0.6667, 0.2126], ["Si", 0.3333, 0.1667, 0.2126], ["Si", 0.5, 0.5, 0.2126], ["Si", 0.6667, 0.8333, 0.2126], ["Si", 0.5, 1.0, 0.2126], ["Si", 0.6667, 0.3333, 0.2126], ["Si", 0.8333, 0.6667, 0.2126], ["Si", 0.8333, 0.1667, 0.2126], ["C", 0.1667, 0.6667, 0.2259], ["C", 0.3333, 0.0, 0.2259], ["C", 0.1667, 0.1667, 0.2259], ["C", 0.3333, 0.5, 0.2259], ["C", 0.5, 0.8333, 0.2259], ["C", 0.5, 0.3333, 0.2259], ["C", 0.6667, 0.6667, 0.2259], ["C", 0.8333, 0.0, 0.2259], ["C", 0.6667, 0.1667, 0.2259], ["C", 0.8333, 0.5, 0.2259], ["C", 0.0, 0.8333, 0.2259], ["C", 0.0, 0.3333, 0.2259], ["H", 0.1667, 0.6667, 0.2485], ["H", 0.3333, 0.0, 0.2485], ["H", 0.1667, 0.1667, 0.2485], ["H", 0.3333, 0.5, 0.2485], ["H", 0.5, 0.8333, 0.2485], ["H", 0.5, 0.3333, 0.2485], ["H", 0.6667, 0.6667, 0.2485], ["H", 0.8333, 0.0, 0.2485], ["H", 0.6667, 0.1667, 0.2485], ["H", 0.8333, 0.5, 0.2485], ["H", 0.0, 0.8333, 0.2485], ["H", 0.0, 0.3333, 0.2485], ["O", 0.9968, 0.5024, 0.6128], ["O", 0.8178, 0.6547, 0.6138], ["N", 0.0918, 0.1031, 0.8126], ["O", 0.1695, 0.8384, 0.8054], ["N", 0.1616, 0.8346, 0.9626], ["La", 0.0402, 0.5998, 0.7072], ["O", 0.0203, 0.0574, 0.7238], ["O", 0.6263, 0.1511, 0.7856], ["O", 0.5649, 0.6483, 0.6615], ["Zn", 0.8535, 0.3409, 0.9431], ["O", 0.492, 0.9933, 0.965], ["La", 0.5261, 0.6872, 0.9215], ["N", 0.8278, 0.6676, 0.9638], ["Zn", 0.6964, 0.7255, 0.7715], ["La", 0.4989, 0.1487, 0.6487], ["O", 0.8125, 0.7227, 0.7399], ["Zn", 0.3303, 0.3918, 0.7453], ["La", 0.1843, 0.6125, 0.797], ["Zn", 0.0174, 0.165, 0.6291], ["O", 0.1287, 0.6114, 0.8446], ["La", 0.9014, 0.3464, 0.6513], ["Zn", 0.3393, 0.262, 0.6859], ["O", 0.9677, 0.3455, 0.7191], ["O", 0.2349, 0.2729, 0.8726], ["O", 0.5009, 0.5071, 0.966], ["O", 0.1611, 0.3262, 0.9674], ["Zn", 0.2469, 0.2718, 0.8317], ["O", 0.0314, 0.2167, 0.6675], ["La", 0.6115, 0.9004, 0.8518], ["Zn", 0.8086, 0.5496, 0.7619], ["O", 0.667, 0.8295, 0.8044], ["O", 0.9494, 0.4932, 0.7746], ["Zn", 0.622, 0.9595, 0.7791], ["Zn", 0.633, 0.4856, 0.6343], ["O", 0.3033, 0.4682, 0.9198], ["Zn", 0.3145, 0.815, 0.6335], ["Zn", 0.6712, 0.4957, 0.9467], ["N", 0.6727, 0.3244, 0.9611], ["O", 0.8506, 0.8808, 0.6716], ["La", 0.2413, 0.5071, 0.8724], ["O", 0.8604, 0.9975, 0.8529], ["O", 0.4878, 0.4939, 0.6119], ["O", 0.79, 0.0545, 0.7524], ["Zn", 0.3341, 0.35, 0.9465], ["Zn", 0.224, 0.0053, 0.9416], ["O", 0.6841, 0.3979, 0.734], ["O", 0.9008, 0.5731, 0.6698], ["O", 0.4595, 0.084, 0.7208], ["Zn", 0.7932, 0.6656, 0.8912], ["Zn", 0.2885, 0.9382, 0.6899], ["Zn", 0.8177, 0.3076, 0.7912], ["Zn", 0.8263, 0.8198, 0.6337], ["La", 0.8718, 0.4645, 0.8587], ["La", 0.483, 0.3054, 0.8806], ["O", 0.6779, 0.2623, 0.8771], ["Zn", 0.1645, 0.2149, 0.779], ["N", 0.0139, 0.4997, 0.9628], ["O", 0.2893, 0.4767, 0.8227], ["O", 0.3395, 0.1667, 0.613], ["La", 0.6218, 0.8935, 0.6627], ["Zn", 0.9549, 0.1588, 0.8245], ["N", 0.1557, 0.8275, 0.6161], ["La", 0.7113, 0.1832, 0.7226], ["O", 0.8994, 0.2979, 0.8268], ["O", 0.6781, 0.8413, 0.6135], ["O", 0.7665, 0.6229, 0.7961], ["La", 0.0312, 0.0439, 0.8862], ["O", 0.005, 0.0188, 0.9642], ["N", 0.0629, 0.8567, 0.867], ["O", 0.3328, 0.1846, 0.9662], ["O", 0.6175, 0.8076, 0.7137], ["La", 0.6325, 0.5827, 0.7009], ["Zn", 0.7673, 0.1744, 0.8969], ["Zn", 0.9999, 0.2171, 0.7466], ["N", 0.9537, 0.2694, 0.9128], ["O", 0.5988, 0.514, 0.9105], ["Zn", 0.1366, 0.3604, 0.698], ["O", 0.6129, 0.9725, 0.9048], ["Zn", 0.0377, 0.0395, 0.6819], ["O", 0.0015, 0.9931, 0.6126], ["Zn", 0.1712, 0.0252, 0.738], ["O", 0.7337, 0.5759, 0.8538], ["Zn", 0.2096, 0.83, 0.8461], ["O", 0.498, 0.6666, 0.8663], ["N", 0.2328, 0.0697, 0.6723], ["O", 0.8218, 0.1543, 0.9671], ["O", 0.1709, 0.3392, 0.6122], ["O", 0.6681, 0.8418, 0.9647], ["N", 0.4082, 0.8159, 0.7702], ["Zn", 0.1781, 0.0029, 0.6333], ["Zn", 0.1177, 0.7492, 0.8945], ["Zn", 0.4911, 0.259, 0.7431], ["O", 0.9253, 0.5934, 0.9053], ["Zn", 0.9943, 0.6645, 0.6344], ["O", 0.4464, 0.2949, 0.8291], ["La", 0.5452, 0.5503, 0.8208], ["O", 0.671, 0.3352, 0.6146], ["N", 0.391, 0.8631, 0.6705], ["Zn", 0.8481, 0.8378, 0.9474], ["Zn", 0.6594, 0.0037, 0.9451], ["O", 0.3359, 0.6679, 0.6124], ["O", 0.5488, 0.3719, 0.6688], ["Zn", 0.9927, 0.1802, 0.9446], ["O", 0.1342, 0.5178, 0.6745], ["La", 0.391, 0.0785, 0.8048], ["Zn", 0.8189, 0.9087, 0.7272], ["Zn", 0.9878, 0.6545, 0.9466], ["Zn", 0.3569, 0.9071, 0.7427], ["N", 0.316, 0.1793, 0.7628], ["La", 0.9508, 0.8412, 0.8214], ["O", 0.4206, 0.9604, 0.8491], ["O", 0.3485, 0.6671, 0.9658], ["Zn", 0.4806, 0.7289, 0.7438], ["O", 0.6998, 0.1558, 0.6741], ["N", 0.3664, 0.101, 0.9122], ["O", 0.5015, 0.9933, 0.6133], ["O", 0.8456, 0.1696, 0.6137], ["N", 0.3411, 0.4191, 0.7047], ["O", 0.4921, 0.5678, 0.7627], ["La", 0.3305, 0.5132, 0.6475], ["Zn", 0.3067, 0.8022, 0.9446], ["Zn", 0.5065, 0.1773, 0.9426], ["Zn", 0.4081, 0.9556, 0.894], ["Zn", 0.1707, 0.4987, 0.9433], ["O", 0.1682, 0.8477, 0.7254], ["O", 0.8092, 0.8396, 0.9083], ["N", 0.2924, 0.7438, 0.9052]]}, "structure_after_r2scan": {"lattice_angstrom": [[9.228, 5.328, 0.0], [-9.228, 5.328, 0.0], [0.0, 0.0, 47.376]], "sites_fractional": [["Si", 0.0009, 0.5005, 0.5784], ["Si", 0.164, 0.8305, 0.5797], ["Si", 0.0002, 0.9977, 0.5774], ["Si", 0.1682, 0.3356, 0.5782], ["Si", 0.3343, 0.6657, 0.5775], ["Si", 0.336, 0.1665, 0.5789], ["Si", 0.4952, 0.497, 0.5775], ["Si", 0.6678, 0.8336, 0.5788], ["Si", 0.5009, 0.9974, 0.5784], ["Si", 0.6679, 0.3313, 0.5791], ["Si", 0.8288, 0.6617, 0.5779], ["Si", 0.8348, 0.1661, 0.579], ["C", 0.167, 0.6667, 0.5653], ["C", 0.3325, 0.9977, 0.5658], ["C", 0.1677, 0.1664, 0.5658], ["C", 0.3319, 0.4993, 0.5643], ["C", 0.5015, 0.8324, 0.565], ["C", 0.5016, 0.3322, 0.5653], ["C", 0.6648, 0.6651, 0.5653], ["C", 0.8348, 0.0001, 0.5653], ["C", 0.6678, 0.1654, 0.5658], ["C", 0.8329, 0.4983, 0.5653], ["C", 0.9974, 0.8298, 0.5656], ["C", 0.0, 0.3333, 0.5654], ["Si", 0.1667, 0.6669, 0.5255], ["Si", 0.3329, 0.9992, 0.5258], ["Si", 0.1669, 0.1667, 0.5256], ["Si", 0.3328, 0.4998, 0.525], ["Si", 0.5004, 0.8332, 0.5254], ["Si", 0.5004, 0.3328, 0.5255], ["Si", 0.6663, 0.6665, 0.5254], ["Si", 0.8335, 0.0002, 0.5254], ["Si", 0.667, 0.1666, 0.5257], ["Si", 0.833, 0.4995, 0.5254], ["Si", 0.9995, 0.8324, 0.5254], ["Si", 1.0, 0.3334, 0.5255], ["C", 0.1667, 0.5, 0.5121], ["C", 0.3333, 0.8333, 0.5121], ["C", 0.1667, 1.0, 0.5121], ["C", 0.3333, 0.3333, 0.5121], ["C", 0.5, 0.6667, 0.5121], ["C", 0.5, 0.1667, 0.5121], ["C", 0.6667, 0.5, 0.5121], ["C", 0.8333, 0.8333, 0.5121], ["C", 0.6667, 1.0, 0.5121], ["C", 0.8333, 0.3333, 0.5121], ["C", 0.0, 0.6667, 0.5121], ["C", 0.0, 0.1667, 0.5121], ["Si", 0.1667, 0.5, 0.4721], ["Si", 0.3333, 0.8333, 0.4721], ["Si", 0.1667, 1.0, 0.4721], ["Si", 0.3333, 0.3333, 0.4721], ["Si", 0.5, 0.6667, 0.4721], ["Si", 0.5, 0.1667, 0.4721], ["Si", 0.6667, 0.5, 0.4721], ["Si", 0.8333, 0.8333, 0.4721], ["Si", 0.6667, 1.0, 0.4721], ["Si", 0.8333, 0.3333, 0.4721], ["Si", 0.0, 0.6667, 0.4721], ["Si", 0.0, 0.1667, 0.4721], ["C", 0.1667, 0.6667, 0.4588], ["C", 0.3333, 0.0, 0.4588], ["C", 0.1667, 0.1667, 0.4588], ["C", 0.3333, 0.5, 0.4588], ["C", 0.5, 0.8333, 0.4588], ["C", 0.5, 0.3333, 0.4588], ["C", 0.6667, 0.6667, 0.4588], ["C", 0.8333, 0.0, 0.4588], ["C", 0.6667, 0.1667, 0.4588], ["C", 0.8333, 0.5, 0.4588], ["C", 0.0, 0.8333, 0.4588], ["C", 0.0, 0.3333, 0.4588], ["Si", 0.1667, 0.6667, 0.419], ["Si", 0.3333, 0.0, 0.419], ["Si", 0.1667, 0.1667, 0.419], ["Si", 0.3333, 0.5, 0.419], ["Si", 0.5, 0.8333, 0.419], ["Si", 0.5, 0.3333, 0.419], ["Si", 0.6667, 0.6667, 0.419], ["Si", 0.8333, 0.0, 0.419], ["Si", 0.6667, 0.1667, 0.419], ["Si", 0.8333, 0.5, 0.419], ["Si", 0.0, 0.8333, 0.419], ["Si", 0.0, 0.3333, 0.419], ["C", 1.0, 0.5, 0.4058], ["C", 0.1667, 0.8333, 0.4058], ["C", 0.0, 0.0, 0.4058], ["C", 0.1667, 0.3333, 0.4058], ["C", 0.3333, 0.6667, 0.4058], ["C", 0.3333, 0.1667, 0.4058], ["C", 0.5, 0.5, 0.4058], ["C", 0.6667, 0.8333, 0.4058], ["C", 0.5, 1.0, 0.4058], ["C", 0.6667, 0.3333, 0.4058], ["C", 0.8333, 0.6667, 0.4058], ["C", 0.8333, 0.1667, 0.4058], ["Si", 1.0, 0.5, 0.3659], ["Si", 0.1667, 0.8333, 0.3659], ["Si", 0.0, 0.0, 0.3659], ["Si", 0.1667, 0.3333, 0.3659], ["Si", 0.3333, 0.6667, 0.3659], ["Si", 0.3333, 0.1667, 0.3659], ["Si", 0.5, 0.5, 0.3659], ["Si", 0.6667, 0.8333, 0.3659], ["Si", 0.5, 1.0, 0.3659], ["Si", 0.6667, 0.3333, 0.3659], ["Si", 0.8333, 0.6667, 0.3659], ["Si", 0.8333, 0.1667, 0.3659], ["C", 0.1667, 0.6667, 0.3525], ["C", 0.3333, 0.0, 0.3525], ["C", 0.1667, 0.1667, 0.3525], ["C", 0.3333, 0.5, 0.3525], ["C", 0.5, 0.8333, 0.3525], ["C", 0.5, 0.3333, 0.3525], ["C", 0.6667, 0.6667, 0.3525], ["C", 0.8333, 0.0, 0.3525], ["C", 0.6667, 0.1667, 0.3525], ["C", 0.8333, 0.5, 0.3525], ["C", 0.0, 0.8333, 0.3525], ["C", 0.0, 0.3333, 0.3525], ["H", 0.1667, 0.6667, 0.33], ["H", 0.3333, 0.0, 0.33], ["H", 0.1667, 0.1667, 0.33], ["H", 0.3333, 0.5, 0.33], ["H", 0.5, 0.8333, 0.33], ["H", 0.5, 0.3333, 0.33], ["H", 0.6667, 0.6667, 0.33], ["H", 0.8333, 0.0, 0.33], ["H", 0.6667, 0.1667, 0.33], ["H", 0.8333, 0.5, 0.33], ["H", 0.0, 0.8333, 0.33], ["H", 0.0, 0.3333, 0.33], ["Si", 0.0026, 0.5018, 0.9985], ["Si", 0.1637, 0.8346, 0.9985], ["Si", 0.0011, 0.0035, 0.9997], ["Si", 0.1637, 0.3326, 0.0022], ["Si", 0.3344, 0.6667, 0.0001], ["Si", 0.3331, 0.171, 0.0013], ["Si", 0.5, 0.5025, 0.0006], ["Si", 0.6651, 0.8346, 0.0], ["Si", 0.4962, 0.9992, 0.0002], ["Si", 0.6681, 0.3323, 0.9982], ["Si", 0.8315, 0.6675, 0.9989], ["Si", 0.8293, 0.1648, 0.002], ["C", 0.168, 0.6691, 0.0125], ["C", 0.3313, 0.0016, 0.0127], ["C", 0.1656, 0.1671, 0.014], ["C", 0.3321, 0.4999, 0.0136], ["C", 0.4993, 0.8344, 0.0131], ["C", 0.5023, 0.3358, 0.0129], ["C", 0.6656, 0.6688, 0.0131], ["C", 0.833, 0.9994, 0.0134], ["C", 0.6631, 0.1654, 0.0133], ["C", 0.8338, 0.5004, 0.0121], ["C", 0.9986, 0.8354, 0.0125], ["C", 0.9973, 0.3331, 0.0136], ["Si", 0.1666, 0.6672, 0.0526], ["Si", 0.3327, 0.9999, 0.0529], ["Si", 0.1661, 0.1661, 0.0536], ["Si", 0.3332, 0.5002, 0.0534], ["Si", 0.4998, 0.8335, 0.0531], ["Si", 0.5012, 0.334, 0.053], ["Si", 0.6667, 0.6671, 0.053], ["Si", 0.8334, 0.9992, 0.0533], ["Si", 0.6657, 0.1667, 0.0532], ["Si", 0.8334, 0.4999, 0.0523], ["Si", 0.9997, 0.8336, 0.0526], ["Si", 0.9993, 0.3337, 0.0533], ["C", 0.1667, 0.5, 0.0663], ["C", 0.3333, 0.8333, 0.0663], ["C", 0.1667, 1.0, 0.0663], ["C", 0.3333, 0.3333, 0.0663], ["C", 0.5, 0.6667, 0.0663], ["C", 0.5, 0.1667, 0.0663], ["C", 0.6667, 0.5, 0.0663], ["C", 0.8333, 0.8333, 0.0663], ["C", 0.6667, 1.0, 0.0663], ["C", 0.8333, 0.3333, 0.0663], ["C", 0.0, 0.6667, 0.0663], ["C", 0.0, 0.1667, 0.0663], ["Si", 0.1667, 0.5, 0.1063], ["Si", 0.3333, 0.8333, 0.1063], ["Si", 0.1667, 1.0, 0.1063], ["Si", 0.3333, 0.3333, 0.1063], ["Si", 0.5, 0.6667, 0.1063], ["Si", 0.5, 0.1667, 0.1063], ["Si", 0.6667, 0.5, 0.1063], ["Si", 0.8333, 0.8333, 0.1063], ["Si", 0.6667, 1.0, 0.1063], ["Si", 0.8333, 0.3333, 0.1063], ["Si", 0.0, 0.6667, 0.1063], ["Si", 0.0, 0.1667, 0.1063], ["C", 0.1667, 0.6667, 0.1196], ["C", 0.3333, 0.0, 0.1196], ["C", 0.1667, 0.1667, 0.1196], ["C", 0.3333, 0.5, 0.1196], ["C", 0.5, 0.8333, 0.1196], ["C", 0.5, 0.3333, 0.1196], ["C", 0.6667, 0.6667, 0.1196], ["C", 0.8333, 0.0, 0.1196], ["C", 0.6667, 0.1667, 0.1196], ["C", 0.8333, 0.5, 0.1196], ["C", 0.0, 0.8333, 0.1196], ["C", 0.0, 0.3333, 0.1196], ["Si", 0.1667, 0.6667, 0.1594], ["Si", 0.3333, 0.0, 0.1594], ["Si", 0.1667, 0.1667, 0.1594], ["Si", 0.3333, 0.5, 0.1594], ["Si", 0.5, 0.8333, 0.1594], ["Si", 0.5, 0.3333, 0.1594], ["Si", 0.6667, 0.6667, 0.1594], ["Si", 0.8333, 0.0, 0.1594], ["Si", 0.6667, 0.1667, 0.1594], ["Si", 0.8333, 0.5, 0.1594], ["Si", 0.0, 0.8333, 0.1594], ["Si", 0.0, 0.3333, 0.1594], ["C", 1.0, 0.5, 0.1726], ["C", 0.1667, 0.8333, 0.1726], ["C", 0.0, 0.0, 0.1726], ["C", 0.1667, 0.3333, 0.1726], ["C", 0.3333, 0.6667, 0.1726], ["C", 0.3333, 0.1667, 0.1726], ["C", 0.5, 0.5, 0.1726], ["C", 0.6667, 0.8333, 0.1726], ["C", 0.5, 1.0, 0.1726], ["C", 0.6667, 0.3333, 0.1726], ["C", 0.8333, 0.6667, 0.1726], ["C", 0.8333, 0.1667, 0.1726], ["Si", 1.0, 0.5, 0.2126], ["Si", 0.1667, 0.8333, 0.2126], ["Si", 0.0, 0.0, 0.2126], ["Si", 0.1667, 0.3333, 0.2126], ["Si", 0.3333, 0.6667, 0.2126], ["Si", 0.3333, 0.1667, 0.2126], ["Si", 0.5, 0.5, 0.2126], ["Si", 0.6667, 0.8333, 0.2126], ["Si", 0.5, 1.0, 0.2126], ["Si", 0.6667, 0.3333, 0.2126], ["Si", 0.8333, 0.6667, 0.2126], ["Si", 0.8333, 0.1667, 0.2126], ["C", 0.1667, 0.6667, 0.2259], ["C", 0.3333, 0.0, 0.2259], ["C", 0.1667, 0.1667, 0.2259], ["C", 0.3333, 0.5, 0.2259], ["C", 0.5, 0.8333, 0.2259], ["C", 0.5, 0.3333, 0.2259], ["C", 0.6667, 0.6667, 0.2259], ["C", 0.8333, 0.0, 0.2259], ["C", 0.6667, 0.1667, 0.2259], ["C", 0.8333, 0.5, 0.2259], ["C", 0.0, 0.8333, 0.2259], ["C", 0.0, 0.3333, 0.2259], ["H", 0.1667, 0.6667, 0.2485], ["H", 0.3333, 0.0, 0.2485], ["H", 0.1667, 0.1667, 0.2485], ["H", 0.3333, 0.5, 0.2485], ["H", 0.5, 0.8333, 0.2485], ["H", 0.5, 0.3333, 0.2485], ["H", 0.6667, 0.6667, 0.2485], ["H", 0.8333, 0.0, 0.2485], ["H", 0.6667, 0.1667, 0.2485], ["H", 0.8333, 0.5, 0.2485], ["H", 0.0, 0.8333, 0.2485], ["H", 0.0, 0.3333, 0.2485], ["O", 0.9981, 0.5047, 0.613], ["O", 0.8182, 0.6513, 0.6138], ["N", 0.068, 0.1313, 0.8044], ["O", 0.1944, 0.8819, 0.8049], ["N", 0.1599, 0.8346, 0.962], ["La", 0.0278, 0.5808, 0.7119], ["O", 0.0334, 0.0497, 0.7244], ["O", 0.6567, 0.16, 0.7822], ["O", 0.5779, 0.6491, 0.6582], ["Zn", 0.8491, 0.3396, 0.9441], ["O", 0.4893, 0.9936, 0.9648], ["La", 0.5185, 0.6775, 0.9247], ["N", 0.8255, 0.6694, 0.9629], ["Zn", 0.7102, 0.7323, 0.7707], ["La", 0.5035, 0.1474, 0.6476], ["O", 0.8152, 0.7148, 0.7382], ["Zn", 0.3855, 0.411, 0.7407], ["La", 0.1973, 0.6352, 0.7976], ["Zn", 0.0183, 0.1651, 0.6291], ["O", 0.1311, 0.636, 0.8444], ["La", 0.9009, 0.3481, 0.65], ["Zn", 0.3528, 0.2648, 0.6853], ["O", 0.9861, 0.3188, 0.7288], ["O", 0.2237, 0.2768, 0.8691], ["O", 0.4984, 0.5052, 0.9657], ["O", 0.1594, 0.326, 0.9673], ["Zn", 0.2355, 0.2808, 0.8284], ["O", 0.0226, 0.2033, 0.6686], ["La", 0.6211, 0.8998, 0.8577], ["Zn", 0.8214, 0.5614, 0.7615], ["O", 0.6784, 0.8283, 0.8069], ["O", 0.9813, 0.5235, 0.77], ["Zn", 0.6323, 0.9524, 0.7815], ["Zn", 0.6292, 0.4813, 0.6314], ["O", 0.2983, 0.46, 0.9189], ["Zn", 0.3173, 0.8148, 0.6313], ["Zn", 0.6708, 0.4942, 0.9467], ["N", 0.6692, 0.3234, 0.9612], ["O", 0.8562, 0.8639, 0.6729], ["La", 0.2385, 0.5194, 0.8723], ["O", 0.8744, 0.0266, 0.8513], ["O", 0.4799, 0.4887, 0.6115], ["O", 0.79, 0.014, 0.7539], ["Zn", 0.3301, 0.3458, 0.9472], ["Zn", 0.2217, 0.0059, 0.9415], ["O", 0.724, 0.3955, 0.7337], ["O", 0.8989, 0.5766, 0.6719], ["O", 0.4766, 0.0787, 0.7221], ["Zn", 0.7877, 0.6738, 0.8918], ["Zn", 0.2858, 0.9127, 0.6872], ["Zn", 0.8419, 0.3352, 0.785], ["Zn", 0.828, 0.8177, 0.6329], ["La", 0.8695, 0.4902, 0.8558], ["La", 0.4711, 0.3087, 0.8808], ["O", 0.6794, 0.2827, 0.8748], ["Zn", 0.2035, 0.1858, 0.7778], ["N", 0.012, 0.501, 0.9623], ["O", 0.288, 0.4916, 0.8216], ["O", 0.3409, 0.1655, 0.6135], ["La", 0.6276, 0.8954, 0.6599], ["Zn", 0.9427, 0.1835, 0.8229], ["N", 0.1547, 0.8267, 0.6165], ["La", 0.7208, 0.1535, 0.7224], ["O", 0.9087, 0.3377, 0.8232], ["O", 0.6813, 0.8424, 0.6131], ["O", 0.7831, 0.6321, 0.7959], ["La", 0.0292, 0.0609, 0.8878], ["O", 0.005, 0.0187, 0.9638], ["N", 0.0712, 0.8823, 0.866], ["O", 0.3314, 0.1824, 0.9662], ["O", 0.6255, 0.8095, 0.7115], ["La", 0.6778, 0.5972, 0.6933], ["Zn", 0.77, 0.2017, 0.8963], ["Zn", 0.9894, 0.1681, 0.7503], ["N", 0.9527, 0.2696, 0.9132], ["O", 0.5986, 0.5138, 0.91], ["Zn", 0.1344, 0.3457, 0.7001], ["O", 0.6147, 0.993, 0.905], ["Zn", 0.0421, 0.0349, 0.6809], ["O", 0.0018, 0.9923, 0.6133], ["Zn", 0.2073, 0.0356, 0.7286], ["O", 0.7452, 0.6162, 0.852], ["Zn", 0.2184, 0.8567, 0.8457], ["O", 0.4915, 0.6605, 0.8671], ["N", 0.2401, 0.0634, 0.6744], ["O", 0.8202, 0.1551, 0.9672], ["O", 0.1696, 0.3414, 0.613], ["O", 0.6659, 0.8426, 0.9646], ["N", 0.4225, 0.8165, 0.7709], ["Zn", 0.1801, 0.003, 0.6335], ["Zn", 0.1193, 0.765, 0.8932], ["Zn", 0.5291, 0.2641, 0.7409], ["O", 0.9268, 0.6073, 0.9034], ["Zn", 0.9946, 0.6656, 0.6355], ["O", 0.4373, 0.2962, 0.8268], ["La", 0.5443, 0.5613, 0.8198], ["O", 0.672, 0.3324, 0.6142], ["N", 0.398, 0.8508, 0.6686], ["Zn", 0.8452, 0.8409, 0.9469], ["Zn", 0.6584, 0.0072, 0.9452], ["O", 0.3371, 0.6645, 0.612], ["O", 0.5558, 0.3707, 0.6677], ["Zn", 0.9888, 0.1804, 0.9457], ["O", 0.1167, 0.4989, 0.6787], ["La", 0.4319, 0.0905, 0.8061], ["Zn", 0.8298, 0.8956, 0.7231], ["Zn", 0.9858, 0.6558, 0.9459], ["Zn", 0.3649, 0.8999, 0.7427], ["N", 0.3417, 0.2017, 0.7542], ["La", 0.949, 0.8589, 0.8216], ["O", 0.4367, 0.9669, 0.848], ["O", 0.3461, 0.6644, 0.9652], ["Zn", 0.4954, 0.7349, 0.7423], ["O", 0.7055, 0.1541, 0.6747], ["N", 0.3641, 0.1078, 0.9117], ["O", 0.5028, 0.9922, 0.6129], ["O", 0.8453, 0.1693, 0.6139], ["N", 0.3459, 0.4233, 0.7021], ["O", 0.5023, 0.574, 0.7648], ["La", 0.3327, 0.5171, 0.6479], ["Zn", 0.3025, 0.7988, 0.9445], ["Zn", 0.5015, 0.1764, 0.9433], ["Zn", 0.409, 0.9618, 0.8948], ["Zn", 0.1653, 0.4926, 0.943], ["O", 0.1797, 0.8372, 0.7241], ["O", 0.7967, 0.847, 0.9076], ["N", 0.2911, 0.7491, 0.9044]]}, "definitions": "The barrier for holes is the channel's valence edge less the insulator's, and that for electrons is the insulator's conduction edge less the channel's. By our own rule, the glass's valence edge passes over one filled level for every 20 anions, which in oxides usually puts it 0.2 to 0.7 eV under the highest, and with nitrogen can put it further. Its conduction edge passes over up to as many empty levels that are spread over fewer than ten atoms.", "run_times": ["r²SCAN and HSE06 on the channel's crystal (8 atoms): 8 s on 16 vCPUs (Intel Xeon).", "melt, quench and vibrations of the glass with PET-MAD, 6 runs (123 atoms): 1,294 to 2,253 s each on 4 vCPUs (Intel Xeon).", "r²SCAN relaxation of the glass in the DFT code, 6 runs (123 atoms): 204 to 698 s each on 16 vCPUs (AMD EPYC, Intel Xeon).", "levels of the glass in the DFT code, once with HSE06 and twice with dielectric-dependent PBE0, 6 runs (123 atoms): 551 to 966 s each on 16 vCPUs (AMD EPYC, Intel Xeon).", "melt and quench of the insulator on the channel with PET-MAD, 10 runs (295 atoms): 627 to 1,708 s each on 16 vCPUs (AMD EPYC, Intel Xeon).", "r²SCAN relaxation of the stack in the DFT code, 10 runs (391 atoms): 242 to 934 s each on 16 vCPUs (AMD EPYC, Intel Xeon)."]}